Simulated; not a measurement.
{"capacitor": "A film of wurtzite Zn₀.₆₇Mg₀.₃₃O (0001), 8 cation planes thick, at the polar bulk's lattice, between N-ended VN(111) electrodes", "model": "It's a periodic stack at 0 K, which starts as one domain with abrupt, coherent interfaces, though the search may move their outermost anions. One slab of the electrode joins the film's top to the next image's bottom, which shorts the capacitor. The cell's area is 27.2 Å², each plane has 3 of the film's cations, and the electrodes are strained onto it. The alloy is one ordered arrangement, with the same composition in every layer, and its rarer cations in zigzag chains of neighbours across the film, so its gap can differ from a random alloy's. Unless a change is named, the film starts stoichiometric, in whole bilayers. Polarisation is counted from the flat, layered form's, so it points to the metal-polar face.", "method": "Plane-wave PAW DFT in VASP 6.6.1 at 520 eV, with 6 irreducible k-points, Gaussian smearing of 0.15 eV and no spin. For each face the learned potential PET-MAD proposed structures, from a basin-hopping search of the registry and the outermost atoms' places, at one orientation of the electrode. Where it found several low ones, they were ranked by three DFT steps each, in a film of 6 cation planes whose middle was held as in the bulk. The whole stack's atoms and its third cell vector were then relaxed in r²SCAN+rVV10, with PET-MAD proposing the steps. Every other method is a single point on that structure. A barrier is the distance from the Fermi level to the film's band edge, extrapolated to its outermost cations along the straight line of the electrostatic potential at its middle's atoms, whose slope is the field. In a polar (001) fluorite that line is fitted with a tail from each face, which falls to 31% a plane, so its field is the one that the middle would have without the faces' distortions. r²SCAN+rVV10's edges are those of a crystal that repeats the film's middle, on a Γ-centred mesh and without spin–orbit coupling. Each other method's edges are those, moved by its difference from r²SCAN+rVV10 in the bulk. r²SCAN+rVV10, PBEsol, LDA and RPBE, whose gaps are too small, are each self-consistent in the whole stack. The values with HSE06's edges keep r²SCAN+rVV10's potential and Fermi level in the stack. The polarisation is the Berry phase of the crystal that repeats the middle, and the displacement field adds the electrons' response to the film's field, by PBEsol's optical permittivity. A layer's offset is null where it lacks a fifth or more of the bulk's anions. A contact is a pair within 1.2 times the sum of its covalent radii, and isn't a bond where anions lie between two metals.", "known_errors": "These ideal interfaces miss our marks against measured ones, which are rough, oxidised and full of defects. Our 52 barriers with HSE06's edges are a mean of 0.6 eV (28%) off, counting three that we couldn't calculate as wholly wrong, and their changes between electrodes 0.47 eV (94%), with 71% of signs right. In GaN the Fermi level always came out too near the valence band, by up to 1.2 eV. In our own tests, HSE06 in the whole stack differed from its edges alone by a mean of 0.15 eV, and by up to 0.7 (25%). An electrode twice as thick moved two stacks' barriers by up to 0.07 eV (3%), and Quantum ESPRESSO matched VASP's PBEsol barriers to a mean of 0.01 eV (under 1%). The barriers' changes on switching also miss our mark. Eight are a mean of 0.7 eV (130%) from measured ones, which is worse than guessing no change. SrRuO₃'s screening length on BaTiO₃ is 2.1 and 3.4 times two measured ones. An electrode twice as thick moved two stacks' changes by 0.05 eV (14 and 10%). Faces of nearly the same energy can have very different barriers, and the search can miss a lower one. Between HfO₂, Hf₀.₅Zr₀.₅O₂ and ZrO₂ on one electrode, beyond the usual shift between those films, 30% of the barriers differed by over 0.25 eV (14% of their mean), and the worst by 2.5 eV, which can reverse the change on switching. So such a difference may come from the face that was found, and not from the film or electrode.", "numerical_checks": "The relaxation took 31 DFT points, and left a largest force of 0.034 eV/Å. A single point with spin ended with moments of up to 0.91 µB, on V, and an energy 0.207 eV a cell lower. A finer k-mesh moves PBEsol's barriers by up to 0.010 eV (0.6% of its gap), and the voltage across the film from 0.400 to 0.387 V (by 3%). Spin moves r²SCAN+rVV10's barriers by up to 0.086 eV (4.0% of its gap), and the voltage across the film from 0.491 to 0.538 V (by 9%).", "doubts": ["Some of these results are doubtful; see the notes after them."], "the_film's_bulk": {"lattice": "stress-free", "atoms_in_its_cell": 12, "that_cell's_r²SCAN+rVV10_edges_A": [5.607, 5.609, 5.167], "angles_deg": [90.0, 90.0, 120.0], "gaps_eV": {"r²SCAN+rVV10": 2.15, "PBEsol": 1.62, "LDA": 1.66, "RPBE": 1.83, "HSE06": 3.45}, "the_polar_phase's_r²SCAN+rVV10_polarisation_across_the_film_uC_per_cm2": 82.8, "its_PBEsol_optical_permittivity": 4.1}, "the_electrodes": {"crystal": "rock-salt VN", "face": "N-ended VN(111)", "r²SCAN+rVV10_bulk_a_b_c_A": [4.097, 4.097, 4.097], "principal_strains_to_fit_the_film_percent": [-3.2, -3.2], "atomic_planes": 9, "atoms_in_its_first_plane": {"N": 4}}, "on_switching": {"about": "The downward state is the upward one inverted. Each polarity has its own lowest interfaces, so these include any change in their bonding or registry, which a real electrode may not follow. The effective screening length is ε₀ times the barrier's change over the displacement field's, and is negative where that bonding outweighs the imperfect screening.", "either_electrode": {"electron_barrier_with_the_polarisation_pointing_away_less_towards_it_eV": {"r²SCAN+rVV10": -0.49, "PBEsol": -0.4, "LDA": -0.37, "RPBE": -0.4, "the_methods_agree_in_sign": "yes", "PBEsol_on_a_finer_k-mesh": -0.39, "r²SCAN+rVV10_with_spin": -0.54}, "r²SCAN+rVV10_effective_screening_length_A": -0.026}}, "polarised_upwards": {"outcome": "It stays polar, with 101% of the bulk's polarisation across its middle.", "between_the_outermost_cation_planes_A": 18.12, "barriers_at_the_bottom_and_top_eV": {"HSE06's edges on r²SCAN+rVV10's line-up": {"for_electrons": [0.74, 1.23], "for_holes": [2.71, 2.22]}, "r²SCAN+rVV10": {"for_electrons": [0.34, 0.84], "for_holes": [1.8, 1.31]}, "PBEsol": {"for_electrons": [0.05, 0.45], "for_holes": [1.57, 1.17]}, "LDA": {"for_electrons": [0.1, 0.47], "for_holes": [1.56, 1.19]}, "RPBE": {"for_electrons": [0.25, 0.65], "for_holes": [1.58, 1.18]}, "PBEsol_on_a_finer_k-mesh": {"for_electrons": [0.05, 0.44], "for_holes": [1.57, 1.18]}, "r²SCAN+rVV10_with_spin": {"for_electrons": [0.38, 0.92], "for_holes": [1.76, 1.22]}}, "upward_field_in_the_film_MV_per_cm": {"r²SCAN+rVV10": 2.7, "PBEsol": 2.2, "LDA": 2.0, "RPBE": 2.2}, "r²SCAN+rVV10_in_the_middle": {"upward_polarisation_of_its_structure_at_no_field_uC_per_cm2": 83.9, "upward_displacement_field_uC_per_cm2": 84.9, "strain_across_the_film_percent": 0.1}, "r²SCAN+rVV10_cation_planes_from_the_bottom": {"height_A": [0.0, 2.57, 5.16, 7.75, 10.34, 12.92, 15.5, 18.12], "cations'_offset_above_their_layer's_anions_A": [0.57, 0.61, 0.62, 0.62, 0.62, 0.62, 0.61, 0.66], "that_offset_in_the_bulk_A": [0.61, 0.61, 0.61, 0.61, 0.61, 0.61, 0.61, 0.61], "states_at_the_Fermi_level_per_eV_and_cation": [0.0033, 0.00011, 1.4e-05, 2e-06, 8.2e-06, 9.2e-05, 0.0013, 0.015], "cations'_mean_Bader_charge_e": [1.41, 1.41, 1.41, 1.41, 1.41, 1.41, 1.41, 1.42]}, "r²SCAN+rVV10_interfaces": {"bottom": {"outermost_cations_to_the_electrode's_first_plane_A": 3.15, "that_plane's_buckling_A": 0.43, "outermost_non-metals'_heights_beyond_those_cations_A": {"O": [0.32, 0.65, 0.75]}, "contacts_from_the_film_to_the_electrode": [{"pair": "O–V", "per_nm2": 7.3, "shortest_and_mean_A": [1.9, 1.92]}, {"pair": "Zn–V", "per_nm2": 14.7, "shortest_and_mean_A": [2.93, 3.13]}, {"pair": "Mg–V", "per_nm2": 3.7, "shortest_and_mean_A": [3.22, 3.22]}], "Bader_charge_of_the_electrode's_nearer_half_e_per_nm2": 2.72, "outermost_non-metals'_mean_Bader_charges_e": {"O": -1.35}, "search": "PET-MAD relaxed 192 structures, and DFT tried 4. In J/m² over the chosen one they had 0.00, 0.00, 0.20, 0.22 in r²SCAN+rVV10, roughly, and 0.00, 0.09, 0.25, 0.26 on PET-MAD."}, "top": {"outermost_cations_to_the_electrode's_first_plane_A": 1.94, "that_plane's_buckling_A": 0.04, "outermost_non-metals'_heights_beyond_those_cations_A": {"O": [-0.68, -0.66, -0.64]}, "contacts_from_the_film_to_the_electrode": [{"pair": "Zn–N", "per_nm2": 7.3, "shortest_and_mean_A": [2.04, 2.14]}, {"pair": "Mg–N", "per_nm2": 7.3, "shortest_and_mean_A": [2.25, 2.28]}, {"pair": "Zn–V", "per_nm2": 3.7, "shortest_and_mean_A": [2.87, 2.87]}, {"pair": "Mg–V", "per_nm2": 7.3, "shortest_and_mean_A": [3.11, 3.29]}], "Bader_charge_of_the_electrode's_nearer_half_e_per_nm2": -4.05, "outermost_non-metals'_mean_Bader_charges_e": {"O": -1.37}, "search": "PET-MAD relaxed 192 structures, and DFT tried 4. In J/m² over the chosen one they had 0.00, 0.04, 0.09, 0.18 in r²SCAN+rVV10, roughly, and 0.00, 0.05, 0.07, 0.08 on PET-MAD."}}, "r²SCAN+rVV10_structure": {"formula": "O24Mg8Zn16N20V16", "cell_A": [[5.607, 0.0, 0.0], [-2.804, 4.858, 0.0], [2.322, -0.98, 32.687]], "atoms_x_y_z_A": "V 1.89 1.11 -6.77; V 4.68 1.15 -6.71; V 3.30 3.44 -6.55; V 0.40 3.42 -6.53; N 0.49 1.90 -5.54; N 3.25 1.92 -5.54; N 1.85 4.36 -5.54; N -0.95 4.34 -5.50; V 3.22 0.42 -4.45; V 0.49 0.40 -4.45; N 4.67 1.19 -3.40; N 1.86 1.20 -3.21; N 0.40 3.67 -3.02; N 3.31 3.70 -2.97; V 1.86 2.81 -2.53; V -0.94 2.62 -2.47; O -0.86 1.73 -0.75; O 1.92 3.04 -0.65; O -0.85 4.72 -0.32; Mg -2.75 4.82 -0.22; Zn 2.91 1.45 0.02; Zn 0.12 3.18 0.20; O 2.75 4.80 1.81; O 2.84 1.58 1.98; O 0.04 3.14 2.11; Mg -0.97 4.80 2.47; Zn 1.94 3.20 2.61; Zn 4.69 1.50 2.63; O -0.98 4.80 4.47; O 1.89 3.19 4.57; O 4.68 1.53 4.59; Zn -0.02 3.20 5.12; Zn 2.78 1.53 5.15; Mg 2.81 4.79 5.21; O 0.01 3.18 7.11; O 2.81 1.53 7.13; O -2.76 4.79 7.16; Zn 4.69 1.56 7.73; Zn 1.88 3.16 7.74; Mg -0.90 4.78 7.78; O 4.69 1.54 9.71; O 1.88 3.17 9.71; O -0.93 4.78 9.74; Zn 0.01 3.15 10.33; Zn 2.82 1.55 10.33; Mg 2.80 4.78 10.34; O 2.84 1.55 12.30; O -2.76 4.79 12.31; O 0.03 3.17 12.31; Mg -0.89 4.79 12.91; Zn 1.91 3.17 12.92; Zn 4.71 1.55 12.93; O -0.91 4.78 14.86; O 1.90 3.16 14.89; O 4.70 1.53 14.91; Mg 2.84 4.77 15.49; Zn 0.02 3.18 15.50; Zn 2.82 1.53 15.51; O 2.86 4.75 17.45; O 0.00 3.18 17.47; O 2.82 1.53 17.49; Zn 4.73 1.51 18.01; Zn 1.88 3.17 18.10; Mg -0.93 4.76 18.25; N -0.04 1.07 20.04; N -1.43 3.51 20.05; N 1.40 3.44 20.07; N 2.76 1.01 20.08; V 4.14 1.89 20.79; V 1.35 1.79 21.13; V 0.07 4.21 21.15; V 2.73 4.27 21.20; N 4.17 0.31 22.26; N 2.81 2.61 22.34; N 1.39 0.24 22.37; N -0.05 2.63 22.37; V 1.41 3.55 23.50; V -1.51 3.57 23.53; V -0.11 0.94 23.53; V 2.87 0.94 23.55; N 1.38 1.81 24.73; N -0.03 4.18 24.76; N 4.18 1.83 24.79; N 2.78 4.18 24.81"}}, "notes_on_the_results": {"doubts": ["In this stack, the bottom electrode's plane 2, counted from the film, rearranged, with atoms 1.0 Å (rms) from its crystal's sites.", "In this stack, in PBEsol, LDA and RPBE a band edge at a face is within 0.3 eV of the Fermi level or past it, which may pin those methods there."]}, "run_times": ["r²SCAN+rVV10 relaxation of the film's bulk crystal in VASP (12 atoms): 1,563 s on 32 vCPUs (AMD EPYC).", "r²SCAN+rVV10, PBEsol, LDA, RPBE, TASK band edges of the film's bulk crystal in VASP (12 atoms): 233 s on 32 vCPUs (AMD EPYC).", "HSE06 band edges of the film's bulk crystal in VASP (12 atoms): 1,247 s on 32 vCPUs (AMD EPYC).", "r²SCAN+rVV10 Berry phases and PBEsol optical permittivity of the film's bulk crystal in VASP (12 atoms): 594 s on 32 vCPUs (AMD EPYC).", "r²SCAN+rVV10 relaxation of an electrode's bulk crystal in VASP (8 atoms): 736 s on 16 vCPUs (AMD EPYC).", "search for an interface's structure with the learned potential PET-MAD, 2 runs (60 atoms): 336 to 426 s each on 32 vCPUs (AMD EPYC, Intel Xeon).", "first relaxation of a capacitor with the learned potential PET-MAD, 8 runs (72 to 84 atoms): 13 to 31 s each on 8 vCPUs (AMD EPYC, Intel Xeon).", "r²SCAN+rVV10 relaxation of a capacitor in VASP, with steps from PET-MAD, 11 runs (72 to 84 atoms): 1,988 to 5,291 s each on 32 vCPUs (AMD EPYC, Intel Xeon).", "r²SCAN+rVV10 single point of a capacitor in VASP, with Bader charges by critic2 (84 atoms): 715 s on 32 vCPUs (Intel Xeon).", "PBEsol, LDA, RPBE single points of a capacitor in VASP (84 atoms): 1,002 s on 32 vCPUs (Intel Xeon).", "PBEsol single point of a capacitor in VASP (84 atoms): 1,329 s on 32 vCPUs (AMD EPYC).", "r²SCAN+rVV10 single point of a capacitor with spin in VASP (84 atoms): 2,250 s on 32 vCPUs (AMD EPYC).", "r²SCAN+rVV10 band edges and Berry phase of a crystal that repeats the film's middle in VASP (12 atoms): 69 s on 32 vCPUs (Intel Xeon)."]}